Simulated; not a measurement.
{"formula": "Nb5Ru6Zn", "space_group": "Cmmm", "property": "Bader charges", "method": {"name": "r²SCAN, with Bader's analysis of the density", "program": "our DFT code", "known_error": "In our tests on over 100 crystals, our DFT code's and VASP's mean charges of an element differed by 0.01 e in the median, and by about 0.3 e at most, in perchlorates, where our DFT code's match a calculation with all the electrons."}, "notes": ["Sites are numbered by element in the order of the structure's list, and are given only where an element's atoms differ by 0.05 e or more.", "A Bader charge is not an oxidation state: in a salt it's usually smaller, and in an alloy it also counts how the atoms share the space.", "Our own script averages the atoms' charges, and gives any maximum of the density on a bond between two like atoms of a non-metal or metalloid to those atoms.", "Electrons between the atoms, as in an electride, count as an atom's unless the density has a maximum there."], "values": {"mean_charges_e": {"Nb": 1.18, "Ru": -1.02, "Zn": 0.23}, "charges_of_unlike_sites_e": {"Nb1": 1.14, "Nb2": 1.13, "Nb3": 1.25}, "mean_basin_volumes_Å3": {"Nb": 13.0, "Ru": 17.9, "Zn": 11.5}}, "structure": {"cell": {"a": 4.37, "b": 13.122, "c": 6.415}, "sites": [["Nb", "2a", 0, 0, 0], ["Nb", "4i", 0, 0.3323, 0], ["Nb", "4j", 0, 0.3403, 0.5], ["Ru", "4l", 0, 0.5, 0.2537], ["Ru", "8n", 0, 0.1682, 0.2608], ["Zn", "2d", 0, 0, 0.5]], "relaxed_in": "r²SCAN", "starting_structure": "a calculated one from the Alexandria database"}, "ground_state": {"method": "r²SCAN", "program": "our DFT code", "energy_above_hull_meV_per_atom": 34, "magnetic_order": "none"}, "run_times": {"this_property": ["Our DFT code, r²SCAN single point with Bader charges (12 atoms, 480 k-points): 66 s on 4 vCPUs (AMD EPYC)."]}}